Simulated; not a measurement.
{"formula": "Y2Pd2Bi", "space_group": "P4/mbm", "property": "electric field gradients and quadrupole couplings", "method": {"name": "r²SCAN", "program": "our DFT code", "known_error": "In our tests on 74 crystals, 83 quadrupole couplings of various elements lay typically 10% from the measured ones, and within 25% four times in five, though small ones can be far off."}, "notes": ["The gradients are for atoms at rest. Vzz is the tensor's principal value of largest size. A coupling is the size of eQVzz/h, for the isotope's tabulated quadrupole moment Q (Stone, IAEA, INDC(NDS)-0833, 2021, and for Bi arXiv:2503.19488). The gradients are calculated with harder PAW data than usual, which can change the gradients at elements other than Bi by about a tenth.", "Spin–orbit coupling is left out, which can move the gradients at and beside Bi. In our tests it moved some heavy elements' by next to nothing, and Bi's in Bi₂Se₃ by over half.", "The gradient at Pd is what is left of large parts that cancel. In our repeats of gradients over 0.3 × 10²¹ V/m² that passed our other checks, our DFT code's and VASP's sizes differed by over a quarter at 3 of 36 sites of Pd and 12 of 55 of Pt."], "caution": "Some of these results are doubtful; see the notes after them.", "structure": {"cell": {"a": 7.838, "c": 3.697}, "sites": [["Y", "4g", 0.1713, 0.6713, 0], ["Pd", "4h", 0.376, 0.876, 0.5], ["Bi", "2b", 0, 0, 0.5]], "relaxed_in": "r²SCAN", "starting_structure": "a calculated one from the Alexandria database"}, "values": {"sites": {"Y": {"Vzz_1e21_V_per_m2": 6.12, "asymmetry": 0.83}, "Pd": {"Vzz_1e21_V_per_m2": 9.2, "asymmetry": 0.74, "isotope": "105Pd", "quadrupole_coupling_size_MHz": 147, "highest_NQR_line_MHz": 40.5}, "Bi": {"Vzz_1e21_V_per_m2": 6.48, "asymmetry": 0.0, "Vzz_axis": "along c", "isotope": "209Bi", "quadrupole_coupling_size_MHz": 66.2, "highest_NQR_line_MHz": 11.0}}}, "ground_state": {"method": "r²SCAN", "program": "our DFT code", "energy_above_hull_meV_per_atom": 82, "magnetic_order": "none"}, "notes_on_the_results": {"notes": ["By Löwdin's projections, Bi's p orbital along the axis of Vzz holds 1.17 electrons, and the two across it 1.22 each on average. These counts move charge from anions to cations, so they compare only between sites with like neighbours, and to about 0.03 electron. In our tests an imbalance of under 0.2 electron followed the gradient poorly.", "At Y and Pd, a coarser mesh of k-points may change the gradient by up to a quarter, or by 0.04 × 10²¹ V/m² where it is small.", "Where the asymmetry is near 1, Vzz's sign and axis say little."]}, "run_times": {"this_property": ["Our DFT code, r²SCAN single point with electric field gradients (10 atoms, 1,782 k-points, 800 eV cutoff): 45 s on 16 vCPUs (AMD EPYC).", "Our DFT code, r²SCAN single point with electric field gradients (10 atoms, 792 k-points, 800 eV cutoff): 81 s on 4 vCPUs (AMD EPYC).", "Our DFT code, r²SCAN single point (10 atoms, 400 k-points): 27 s on 4 vCPUs (AMD EPYC).", "Together these used 19 vCPU-minutes."]}}